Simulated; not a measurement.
{"formula": "Ba4Ta2O9", "space_group": "P6_3/m", "property": "point defect", "of": {"defect": "Cl on O's site", "site": ["O", "12i", 0.1089, 0.3562, 0.6084]}, "method": {"name": "DD-RSH-CAM supercell at one k-point, with the atoms held where r²SCAN left them after a search in PBEsol, and corrected for its size", "program": "VASP 6.6.1, with our DFT code for the band gap and the permittivities, and pydefect 0.10.1 for the correction", "known_error": "Seventeen donors' levels were 0.19 eV from measured ones on average, but the six deeper than 0.1 eV were 0.4 off and the worst 1.7."}, "notes": ["A charge more negative than −1 would be unusual for this defect, and isn't counted. Its last electrons may be trapped on the host's atoms beside it.", "Only the nearest neighbours are listed, so longer bonds may be left out.", "The remaining notes are on the crystal's structure and ground state.", "In a wide-gap oxide of Ti, V, Nb, Ta, Mo or W, the gap in r²SCAN is typically 0 to 15% below the measured edge of absorption, by our tests."], "caution": "Some of these results are doubtful; see the notes after them.", "values": {"host_band_gap_eV": 7.13, "stable_charges": [1, 0, -1], "further_charges_may_be_stable": true, "transition_levels": [{"charges": "+1/0", "above_valence_band_eV": 5.43, "below_conduction_band_eV": 1.7}, {"charges": "0/-1", "above_valence_band_eV": 6.1, "below_conduction_band_eV": 1.03}]}, "structure": {"cell": {"a": 6.095, "c": 16.528}, "sites": [["Ba", "2a", 0, 0, 0.25], ["Ba", "2b", 0, 0, 0], ["Ba", "4f", "1/3", "2/3", 0.1336], ["Ta", "4f", "1/3", "2/3", 0.6596], ["O", "6h", 0.4738, 0.046, 0.25], ["O", "12i", 0.1089, 0.3562, 0.6084]], "relaxed_in": "r²SCAN", "starting_structure": "a calculated one from the Materials Project"}, "ground_state": {"method": "r²SCAN", "program": "our DFT code", "energy_above_hull_meV_per_atom": 0, "magnetic_order": "none"}, "notes_on_the_results": {"notes": ["Charges from +1 to −3 were calculated, in a supercell of 90 atoms whose images lie 10.6 Å apart. There, at one mean-value k-point, away from Γ, VASP relaxed 19 defect structures with PBEsol, and then, with r²SCAN, the best at each charge that the defect held. A relaxation stops, often at its first step in the second functional, once it is predicted to gain under 4 meV more in the first or 8 meV in the second, and that gain is counted. One that runs out of steps may have up to 50 meV left. The size correction (after Kumagai and Oba) uses a static permittivity of 13.6 to 18.7 by axis. Of two sites it is on the one that is lowest at a charge of +1, by 0.36 eV in PBEsol. Its other charges were started only there, and on another site its levels may differ.", "VASP then ran DD-RSH-CAM on five of the defect's structures and on the perfect cell, with the atoms held. Those are the states that were stable in r²SCAN or might become so, and the hybrid hasn't tested any other charge. The valence-band top is the perfect cell's highest level, moved by r²SCAN's step from its k-point to the true top, and the gap of 7.1 eV is DD-RSH-CAM's by our DFT code. These values leave out spin–orbit coupling, which hardly changes the ground state's gap. DD-RSH-CAM's share of exact exchange falls from 100% at short range to 28% at long range, which is the inverse of the crystal's electronic permittivity, and is half way between at 0.4 Å. Where a band edge is made of d levels whose shell isn't full, DD-RSH-CAM's gap can be far too wide: by 1 to 3 eV in the monoxides from MnO to NiO (Liu et al., 2020, J. Phys.: Condens. Matter 32, 015502). In our tests it is 0.7 eV too wide in TiO₂, whose shell is empty, and in LiCoO₂, whose cobalt has no moment, it is 6.5 eV where HSE06 gives 4.2.", "The study in r²SCAN has these doubts. At a charge of −3, but for the move of the conduction-band bottom to HSE06's, electrons are bound hardly more deeply than in the perfect crystal, if at all, and may lie on the host. So that charge isn't counted. Whether a charge more negative than −1 is stable isn't known, since that turns on an energy that this method can't give. The hybrid ran only on its structures, so a level beside a charge of −3 isn't settled here either.", "As the Fermi level rises through the gap, the defect's charge seems to go from +1 to 0, then −1, then −3. (+1/0) lies 5.43 eV above the valence-band top and 1.70 eV below the conduction-band bottom. (0/−1) lies 6.10 eV above the valence-band top and 1.03 eV below the conduction-band bottom. (−1/−3) isn't settled, and came out 6.48 eV above the valence-band top and 0.65 eV below the conduction-band bottom. It takes more than one electron at once, but there the charge −2 lies 0.01 eV higher, so near that a negative U isn't shown.", "Counting from the valence-band top, the study from r²SCAN's energies, in HSE06's gap of 5.6 eV, has (+1/0) at 4.31 eV; (0/−1) at 4.82 eV; (−1/−3) at 5.19 eV. That puts (+1/0) 1.28 eV, (0/−1) 0.77 eV and (−1/−3) 0.40 eV below HSE06's conduction-band bottom. Not all of that study's levels are settled.", "At a charge of +1, it has 1 Ta at 2.59 Å, 3 Ba at 2.96 to 3.25 Å and 2 O at 2.98 to 3.02 Å, where O had 1 Ta at 1.89 Å, 2 Ba at 2.63 to 2.66 Å and 2 O at 2.93 Å, and lies 1.2 Å off the site. At a charge of 0, with one unpaired electron and 77% of the atoms' spin on one Ta, it has 1 Ta at 2.64 Å, 3 O at 2.85 to 3.19 Å and 4 Ba at 3.01 to 3.31 Å, where O had 1 Ta at 1.89 Å, 2 Ba at 2.63 to 2.66 Å and 2 O at 2.93 Å, and lies 1.6 Å off the site. At a charge of −1, it has 1 Ta at 2.62 Å, 3 O at 2.79 to 3.15 Å and 4 Ba at 2.99 to 3.21 Å, where O had 1 Ta at 1.89 Å, 2 Ba at 2.63 to 2.66 Å and 2 O at 2.93 Å, and lies 1.8 Å off the site. At a charge of −3, it has 1 Ta at 2.62 Å, 3 Ba at 3.04 to 3.24 Å and 2 O at 3.07 Å, where O had 1 Ta at 1.89 Å, 2 Ba at 2.63 to 2.66 Å and 2 O at 2.93 Å, and lies 1.1 Å off the site.", "At a charge of −3, DD-RSH-CAM leaves a force of 0.9 eV/Å, net of any in the perfect cell, on an atom, so that state might gain up to some tenths of an eV by relaxing.", "The remaining notes are on the crystal's structure and ground state.", "The crystal's relaxation began in space group P2_1/c with 60 atoms in the primitive cell, and ended within 0.03 Å of the higher symmetry of space group P6_3/m."]}, "run_times": {"this_property": ["Our DFT code, r²SCAN DFPT permittivity and Born charges with their ground state (30 atoms, 32 k-points, further k-points of its own for the field's response): 20 s on 16 vCPUs (AMD EPYC).", "Our DFT code, RPA@r²SCAN dielectric matrix at one q-point with its ground state (30 atoms, 4 k-points, 2,218 empty bands, 100 eV screening cutoff): 2.2 min on 16 vCPUs (AMD EPYC).", "Our DFT code, DD-RSH-CAM single point (30 atoms, 18 k-points): 2.3 min on 16 vCPUs (AMD EPYC).", "Our DFT code, DD-RSH-CAM's screened stand-in single point with band energies (30 atoms, 18 k-points, bands at 1 k-point): 3.5 min on 16 vCPUs (Intel Xeon).", "Our DFT code, HSE06 single point with band energies (30 atoms, 18 k-points, bands at 1 k-point): 2.2 min on 16 vCPUs (AMD EPYC).", "Our DFT code, r²SCAN single point with band energies (30 atoms, 50 k-points, bands at 4 k-points): 20 s on 4 vCPUs (AMD EPYC).", "Our DFT code, r²SCAN DFPT Γ-point phonons, permittivity and Born charges with their ground state (30 atoms, 32 k-points, further k-points of its own for the field's response): 2.1 min on 16 vCPUs (AMD EPYC).", "pydefect, finite-size charge corrections, 24 runs: 2 to 4 s each on 4 vCPUs (AMD EPYC), summing to 70 s.", "Its runs, timed or not, include those on the perfect crystal, and the semilocal search for the defect's structures."]}}